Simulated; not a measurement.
{"formula": "GeSi2O6", "space_group": "C2/c", "property": "quasiparticle band gap", "method": {"name": "G₀W₀ from r²SCAN, without phonons or spin–orbit coupling, but for the values that name the coupling", "program": "dft", "known_error": "In our tests on 11 crystals to which it gave over 7 eV, G₀W₀ from r²SCAN missed the measured band gap by 0.45 eV on average and by up to 0.9, and was too wide in all five oxides and too narrow in three of four fluorides."}, "notes": ["For the gap with spin–orbit coupling, each band edge is moved as the coupling moves it in r²SCAN.", "Excitons absorb light below this gap: by some tens of meV in a covalent semiconductor, by up to several tenths of an eV in an oxide, and by 1 to 4 eV where molecular ions or separate groups, such as NO₂⁻ or VO₄³⁻, hold them.", "The DFT code gives the quasiparticle levels, and our own scripts extrapolate them in plane waves and k-points and interpolate them onto a denser mesh of k-points.", "Coordinates of k are in the reciprocal axes of the conventional cell."], "caution": "Some of these results are doubtful; see the notes after them.", "values": {"band_gap_eV": 8.49, "gap_type": "indirect", "valence_top_at": "zone-boundary point k = (0, 1, 0)", "conduction_bottom_at": "Γ", "least_direct_gap_eV": 8.73, "least_direct_gap_at": "Γ", "numerical_error_eV": 0.09, "quasiparticle_weight_at_valence_top": 0.81, "quasiparticle_weight_at_conduction_bottom": 0.87, "gap_between_the_same_states_in_r²SCAN_eV": 5.4, "gap_between_the_same_states_with_bare_exchange_eV": 15.5, "band_gap_with_spin_orbit_eV": 8.49, "least_direct_gap_with_spin_orbit_eV": 8.73}, "structure": {"cell": {"a": 10.458, "b": 10.718, "c": 5.202, "beta": 120.38}, "sites": [["Ge", "4e", 0, 0.2088, 0.25], ["Si", "8f", 0.2117, 0.4201, 0.2928], ["O", "8f", 0.1145, 0.1161, 0.5543], ["O", "8f", 0.1092, 0.297, 0.1539], ["O", "8f", 0.1745, 0.4807, 0.5319]], "relaxed_in": "r²SCAN", "starting_structure": "a calculated one from the Alexandria database"}, "ground_state": {"method": "r²SCAN", "program": "dft", "energy_above_hull_meV_per_atom": 42, "band_gap_eV": 5.4, "magnetic_order": "none"}, "notes_on_the_results": {"notes": ["Those differ slightly, which adds to the error of any difference between the runs, and can by itself fail a check.", "On 24 k-points, with the screening and the empty bands cut off at 100 eV, G₀W₀'s gap is an unconverged 8.00 eV. Extrapolating the mesh, from 12 and 24 points, changes that by −0.02 eV. Extrapolating the basis, by runs with harder PAW files and cutoffs of up to 260 eV on a coarser mesh, and by a remainder that is fitted to higher cutoffs in small cells, changes it by +0.51 eV. The numerical error is about ±0.09 eV, mostly from the basis.", "Leaving out phonons usually makes so wide a gap wider than the real one, but G₀W₀ itself can fall short here, and the two errors then partly cancel: against measured gaps with the phonons' narrowing removed, G₀W₀ from r²SCAN was 0.3 eV too narrow in MgO and 0.9 in LiF.", "Spin–orbit coupling changes r²SCAN's gap by under 0.02 eV.", "The remaining notes are on the crystal's structure and ground state.", "The crystal's relaxation moved far from the starting structure."]}, "run_times": {"this_property": ["G₀W₀@r²SCAN quasiparticle energies with their ground state, 2 runs (18 atoms, 629 bands, 100 eV screening cutoff): 16 s (4 k-points) and 25 s (12 k-points) on 4 vCPUs (AMD EPYC).", "G₀W₀@r²SCAN quasiparticle energies with their ground state (18 atoms, 24 k-points, 629 bands, 100 eV screening cutoff): 19 s on 16 vCPUs (AMD EPYC).", "G₀W₀@r²SCAN quasiparticle energies with their ground state (18 atoms, 4 k-points, 673 bands, 105 eV screening cutoff): 3.3 min on 4 vCPUs (AMD EPYC).", "G₀W₀@r²SCAN quasiparticle energies with their ground state, 2 runs (18 atoms, 4 k-points): 2.8 min (1,269 bands, 165 eV screening cutoff) and 13 min (2,453 bands, 260 eV screening cutoff) on 16 vCPUs (AMD EPYC).", "r²SCAN single point with band energies (18 atoms, 45 k-points, bands at 9 k-points): 12 s on 4 vCPUs (AMD EPYC).", "r²SCAN+SOC single point with band energies (18 atoms, 45 k-points, with a search for the band edges over many further k-points): 12 s on 16 vCPUs (AMD EPYC).", "Together these used 4.6 vCPU-hours."]}}